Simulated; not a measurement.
{"formula": "K3Pt2O4", "space_group": "Cmcm", "property": "a calculation that gave no result", "of": {"calculation": "a fit to the energies of spin orders", "settings": {"transition": "Curie"}}, "method": {"name": "a fit to the energies of spin orders, for the crystal as relaxed in r²SCAN", "program": "The DFT code for the ground state"}, "notes": ["The remaining notes are on the crystal's structure and ground state.", "The ground state's two gaps alone don't show whether spin–orbit coupling has inverted the bands.", "r²SCAN can choose the wrong magnetic order, or give one to a crystal that really has none."], "caution": "The crystal's structure or ground state is in some doubt; see the notes after the results.", "structure": {"cell": {"a": 6.06, "b": 9.278, "c": 11.522}, "sites": [["K", "4c", 0, 0.2825, 0.25], ["K", "8f", 0, 0.354, 0.5666], ["Pt", "4a", 0, 0, 0], ["Pt", "4c", 0, 0.9163, 0.25], ["O", "16h", 0.2094, 0.0878, 0.6139]], "relaxed_in": "r²SCAN", "starting_structure": "a measured one from the Crystallography Open Database"}, "ground_state": {"method": "r²SCAN", "program": "dft", "energy_above_hull_meV_per_atom": 0, "magnetic_order": "ferromagnetic", "kind_of_order_is_decided_in_this_method": false}, "notes_on_the_results": {"notes": ["The calculation in r²SCAN gave no ordering temperature. The couplings were to be fitted to the energies of collinear orders. 13 runs were made, in cells of up to 36 atoms, of which 9 are left out, for moments that changed their sizes or directions. The k-meshes have 60 to 120 points. That leaves too few to fix the couplings, so there are no values. Spins that turn over or change size with their order don't follow a Heisenberg model.", "The remaining notes are on the crystal's structure and ground state.", "The magnetic order is undecided, since the lowest states are too close to rank with confidence.", "In r²SCAN, a gap as narrow as this crystal's is often half the real one, or less."]}, "run_times": {"this_calculation": ["r²SCAN single point, 13 runs (spin-polarised): from 14 s (18 atoms, 120 k-points) to 80 s (36 atoms, 60 k-points) on 16 vCPUs (AMD EPYC), summing to 8.2 min."]}}